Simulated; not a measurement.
{"formula": "SrPd5Au7", "space_group": "Imm2", "property": "relaxed structure and formation energy", "method": {"name": "r²SCAN", "program": "dft", "known_error": "On alloys and other crystals with few anions or none in our tests, it missed measured formation enthalpies by 0.05 eV per atom and volumes by 1.5% on average. Its competing phases and elements may have used any of our builds. Put on one zero, their energies agreed within 0.13 meV per atom in nine of ten, but about one magnetic run in fifty ended in another state."}, "notes": ["A learned potential took the relaxation's first steps, and DFT finished it. No distortion of lower symmetry was looked for, except any that an order of spins or orbitals brings, so the crystal may be unstable against one.", "The values with spin–orbit coupling rest on a further run, with no atom moved. All the others leave it out.", "The hull is built from a list of measured and predicted phases of these elements, in the same method. Most of those were relaxed by a learned potential and then loosely by DFT, which in a few left the potential's cell as it was.", "In our tests the cohesive energies of 22 transition metals missed by 0.4 eV per atom on average, and a compound carries its elements' errors in proportion.", "The states at the Fermi level are averaged over about 0.1 eV.", "A label such as Pd1 counts that element's sites, in the structure's order.", "The formation energy is relative to fcc Sr (ferromagnetic in r²SCAN, unlike the real metal; the moments lower that metal by about 8 meV per Sr atom), fcc Pd (ferromagnetic in r²SCAN, unlike the real metal; the moments lower that metal by about 10 meV per Pd atom) and fcc Au.", "Our list of phases has no other structure of this formula, so none was compared."], "structure": {"cell": {"a": 5.475, "b": 9.284, "c": 9.271}, "sites": [["Sr", "2a", 0, 0, 0], ["Pd", "2b", 0, 0.5, 0.2681], ["Pd", "8e", 0.2501, 0.2495, 0.7501], ["Au", "2a", 0, 0, 0.3447], ["Au", "2a", 0, 0, 0.6621], ["Au", "2b", 0, 0.5, 0.7218], ["Au", "4d", 0, 0.284, 0.4987], ["Au", "4d", 0, 0.3459, 0.0012]], "relaxed_in": "r²SCAN", "before_relaxation": {"source": "a calculated one from the Alexandria database", "space_group": "Imm2", "cell": {"a": 5.547, "b": 9.357, "c": 9.354}, "sites": [["Sr", "2a", 0, 0, 0], ["Pd", "2b", 0, 0.5, 0.2718], ["Pd", "8e", 0.2499, 0.2491, 0.7518], ["Au", "2a", 0, 0, 0.3449], ["Au", "2a", 0, 0, 0.6608], ["Au", "2b", 0, 0.5, 0.7246], ["Au", "4d", 0, 0.2841, 0.5004], ["Au", "4d", 0, 0.3458, 0.0032]]}}, "values": {"formation_energy_eV_per_atom": -0.27, "energy_above_hull_meV_per_atom": 39, "cohesive_energy_eV_per_atom": 3.83, "band_gap_eV": 0.0, "states_at_fermi_level_per_eV_per_atom": 0.41, "unenhanced_sommerfeld_coefficient_mJ_per_K2_per_mol_of_atoms": 0.98, "density_g_per_cm3": 14.09, "volume_Å3_per_atom": 18.12, "magnetic_order": "none", "formation_energy_with_spin_orbit_eV_per_atom": -0.268, "band_gap_with_spin_orbit_eV": 0.0, "states_at_fermi_level_with_spin_orbit_per_eV_per_atom": 0.43, "dimensions_of_bonding": 3, "is_polar": true, "nearest_neighbours_Å": {"Pd–Au": 2.7, "Pd–Pd": 2.7, "Sr–Au": 3.13}, "neighbours": {"Sr": "10 Au at 3.13 to 3.42 Å and 10 Pd (2 at 3.48, 4 at 3.55 and 4 at 3.56 Å)", "Pd1": "4 Pd at 2.70 Å, 6 Au (2 at 2.86, 2 at 2.91 and 2 at 2.93 Å) and 2 Sr at 3.48 Å [distorted icosahedron]", "Pd2": "3 Pd (1 at 2.70 and 2 at 2.74 Å), 7 Au at 2.70 to 2.85 Å and 2 Sr at 3.55 and 3.56 Å [icosahedron]", "Au1": "4 Pd at 2.84 Å, 9 Au (5 at 2.94 to 3.00 and 4 at 3.41 Å) and 1 Sr at 3.20 Å", "Au2": "6 Pd (4 at 2.81 and 2 at 2.91 Å), 7 Au (1 at 2.94, 2 at 3.04 and 4 at 3.43 Å) and 1 Sr at 3.13 Å", "Au3": "4 Pd at 2.71 Å, 6 Au (2 at 2.88 and 4 at 2.96 Å) and 2 Sr at 3.42 Å [distorted icosahedron]", "Au4": "5 Pd (2 at 2.70, 2 at 2.72 and 1 at 2.93 Å), 5 Au at 2.88 to 3.04 Å and 2 Sr at 3.39 Å [distorted icosahedron]", "Au5": "5 Pd (2 at 2.82, 2 at 2.85 and 1 at 2.86 Å), 8 Au (4 at 2.86 to 2.99 and 4 at 3.41 to 3.43 Å) and 1 Sr at 3.21 Å"}, "lowest_mixture_of_other_formulas": [{"formula": "SrPd2Au3", "space_group": "P6/mmm", "share_of_atoms": 0.462, "formation_energy_eV_per_atom": -0.543, "structure_is_by_analogy": true}, {"formula": "Pd4Au7", "space_group": "P-1", "share_of_atoms": 0.282, "formation_energy_eV_per_atom": -0.107, "structure_is_by_analogy": true}, {"formula": "PdAu", "space_group": "I4_1/amd", "share_of_atoms": 0.256, "formation_energy_eV_per_atom": -0.111, "structure_is_from": "our own calculations"}], "energy_above_that_mixture_meV_per_atom": 39}, "notes_on_the_results": {"notes": ["No lower state came from starting with parallel spins."]}, "run_times": {"relaxation_and_ground_state": ["The learned potential PET-MAD, first guess at the structure, which DFT may not use (13 atoms): 10 s on 4 vCPUs (AMD EPYC).", "r²SCAN single point, 2 runs (13 atoms): 34 s (160 k-points, light settings) and 56 s (45 k-points, spin-polarised) on 4 vCPUs (Intel Xeon).", "r²SCAN single point, 3 runs (13 atoms): from 18 s (160 k-points, spin-polarised, light settings) to 37 s (384 k-points) on 16 vCPUs (Intel Xeon), summing to 77 s.", "r²SCAN relaxation, 2 runs (13 atoms): 24 s (160 k-points, 5 steps) and 33 s (384 k-points, 4 steps) on 16 vCPUs (Intel Xeon).", "r²SCAN single point with band energies (13 atoms, 180 k-points, bands at 145 k-points): 31 s on 16 vCPUs (Intel Xeon).", "r²SCAN single point with density of states (13 atoms, 144 k-points, 1,152-point k-mesh for the density of states): 48 s on 16 vCPUs (Intel Xeon).", "r²SCAN+SOC single point with density of states (13 atoms, 144 k-points, 1,152-point k-mesh for the density of states): 4.0 min on 16 vCPUs (Intel Xeon).", "Together these used 2.1 vCPU-hours."]}}